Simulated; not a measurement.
{"formula": "TmNi2Al3", "space_group": "P6/mmm", "property": "surface energy and work function", "of": {"face": "(1 1 -2 0)", "terminations": ["Tm3Ni2Al, with 2 Al at 1.32 Å beneath it as cut", "2 Al, with Al at 0.47 Å beneath it as cut"]}, "method": {"name": "r²SCAN on a slab", "program": "our DFT code", "known_error": "In our r²SCAN tests, work functions were 0.2 eV too low on average and up to 0.7 (37 faces of 16 crystals), and five elements' mean surface energies within 21% of measurement; compounds' are untested."}, "notes": ["The slab has no spin, so any moment that Ni would take up at the face is left out.", "The surface stress is rough: in our test on one face of a metal, it went from 0.8 to 1.9 N/m with the mesh and the thickness.", "The slab's two sides differ, so its energy and stress are their means, and any pair of numbers is in the order of the terminations.", "The slab is bare and stoichiometric. A learned potential (PET-OMat) chose its cut and starting positions, from which r²SCAN relaxed it, with its middle held. A reconstruction may have been missed, and no other thickness was tried.", "The remaining notes are on the crystal's structure and ground state.", "Tm is calculated as trivalent, with its 4f electrons held in the core, so their moment and levels are left out. Its PAW file is pslibrary's, regenerated with an added f projector that was set by agreement with VASP."], "structure": {"cell": {"a": 8.892, "c": 4.037}, "sites": [["Tm", "1a", 0, 0, 0], ["Tm", "2d", "1/3", "2/3", 0.5], ["Ni", "6l", 0.1807, 0.3614, 0], ["Al", "3f", 0.5, 0, 0], ["Al", "6k", 0.2981, 0, 0.5]], "relaxed_in": "r²SCAN", "starting_structure": "a calculated one from the Materials Project", "slab": {"atoms": 54, "thickness_A": 13.3, "surface_cell": {"a": 4.04, "b": 15.4, "gamma": 90.0}}}, "values": {"mean_surface_energy_J_per_m2": 1.82, "work_function_eV": [3.58, 4.34], "mean_tensile_surface_stress_averaged_over_directions_N_per_m": 1.1, "outer_atoms_move_out_from_slab_middle_A": [{"Tm": -0.12, "Ni": -0.15, "Al": 0.01}, {"Al": -0.13}]}, "ground_state": {"method": "r²SCAN", "program": "our DFT code", "energy_above_hull_meV_per_atom": 0, "magnetic_order_without_4f_moments": "none"}, "notes_on_the_results": {"notes": ["The cut breaks 25.7 Tm–Al (3.13 to 3.33 Å), 12.9 Ni–Al (2.46 to 2.47 Å), 9.7 Tm–Ni (2.78 to 3.10 Å), 6.4 Al–Al (2.65 to 2.70 Å) and 3.2 Ni–Ni (2.78 Å) bonds per nm², for the two new faces together.", "Another cut of this face gives 1.82 J/m², as the mean of its two sides."]}, "run_times": {"this_property": ["The learned potential PET-OMat, first guess at the structure, which DFT may not use (18 atoms): 8 s on 4 vCPUs (AMD EPYC).", "The learned potential PET-OMat, screening and relaxations of candidate slabs, 4 runs (at most 112 atoms): from 37 s (1 face) to 4.4 min (9 faces) on 16 vCPUs, summing to 8.2 min.", "Our DFT code, r²SCAN relaxation in a fixed cell, 5 runs (cell with vacuum): from 33 s (54 atoms, 25 k-points, 4 steps) to 3.3 min (108 atoms, 15 k-points, 6 steps) on 16 vCPUs (AMD EPYC), summing to 7.1 min.", "Our DFT code, r²SCAN single point, 10 runs: from 13 s (18 atoms, 833 k-points) to 2.9 min (108 atoms, 28 k-points, cell with vacuum) on 16 vCPUs, summing to 12 min.", "Together these used 7.2 vCPU-hours.", "These runs were for 5 cuts of its faces together."]}}